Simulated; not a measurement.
{"formula": "Pt3CuAs8", "space_group": "R-3", "property": "optical response and colour of a metal", "method": {"name": "r²SCAN", "program": "dft", "known_error": "In our tests on 21 metals, its reflectance near 633 nm missed the measured one by 4 percentage points in the median, but by 19 to 28 in copper, TiN and AuAl₂, and in an earlier test by 38 in VN."}, "notes": ["The spectrum is that of independent particles, without local fields or spin–orbit coupling. The free electrons' damping isn't calculated, but taken as 0.1 eV. The transitions between bands are smeared by 0.1 eV, and their lifetimes, which would smooth peaks and dips, are left out.", "A reflectance is a flat surface's at normal incidence, and the colour is that of its mirror reflection in daylight. They and ε are means over polarisations. The film is free-standing and has that mean ε, and the sunlight is AM1.5G. The sphere is far smaller than the wavelength, and a value for a range is a mean over photon energy.", "The lowest plasmon is taken as the first energy at which ε₁ rises through zero with an ε₂ under 2, or under 5 if that zero is sharp. The strongest peak of energy loss can lie far higher. Over 8 eV ε₁ often grazes zero, so the plasmon can be many eV wide, and another zero could have counted. Its energy hasn't been tested against measurement."], "structure": {"cell": {"a": 8.475, "c": 10.436}, "sites": [["Pt", "9d", 0.5, 0, 0.5], ["Cu", "3b", 0, 0, 0.5], ["As", "6c", 0, 0, 0.1155], ["As", "18f", 0.0111, 0.2542, 0.3733]], "relaxed_in": "r²SCAN", "starting_structure": "a calculated one, made by putting other elements into a structure from the Materials Project or the Crystallography Open Database and relaxing it with the learned potential PET-OMat"}, "values": {"unscreened_plasma_energy_of_free_electrons_eV": 2.92, "least_unscreened_plasma_energy_over_polarisations_eV": 2.68, "polarisation_of_plasmon_and_onset": "along c", "lowest_plasmon_eV": 20.28, "interband_onset_eV": null, "reflectance_percent": {"450 nm": 54, "550 nm": 51, "633 nm": 52, "650 nm": 52}, "permittivity_at_633_nm": {"ε1": 14, "ε2": 24}, "interband_ε2": {"0.5 eV": 14, "0.75 eV": 20, "1 eV": 15, "1.25 eV": 16, "1.5 eV": 20, "2 eV": 24, "3 eV": 22, "5 eV": 9.7}, "colour_CIELAB": {"L*": 77, "a*": 1, "b*": -2, "C*": 2}, "sunlight_absorbed_by_an_opaque_piece_percent": 49, "daylight_through_a_10_nm_film_percent": 18, "width_of_hyperbolic_range_eV": 0.0, "absorption_of_a_small_sphere_in_water_um2_per_um3": {"400 to 700 nm": 8.7, "700 to 1350 nm": 3.0}, "mean_interband_ε2_from_800_to_2500_nm": 17}, "ground_state": {"method": "r²SCAN", "program": "dft", "energy_above_hull_meV_per_atom": 53, "magnetic_order": "none"}, "notes_on_the_results": {"notes": ["The free electrons' plasma energy is 2.92 eV (2.7 across c and 3.3 along c). The plasmon is given for light polarised along c, where the crystal conducts best. That polarisation's ε₁ first rises through zero at 0.56 eV, but with an ε₂ of 20 that is too damped to count as a plasmon. The lowest zero that is sharp, or has little loss, is the plasmon at 20.28 eV.", "Up to 8 eV, the mean ε₂ of the transitions between bands has local peaks of 20 at 0.8 eV and 26 at 1.8 eV. For light polarised along c, the ε₂ of the transitions between bands is already over 1 at 0.3 eV, the lowest energy that is looked at, so no onset is given. A clear window, in which it stays under 1 just above the plasmon, is looked for only where the plasmon lies under 5 eV.", "The absorption of a small sphere of it in water has no strong, clear peak between 0.5 and 5 eV, but rises to 55 μm² per μm³ by 5 eV. The sphere's plasmon needs ε₁ near −3.5 and a small ε₂.", "From 3.18 eV to 3.45 eV, ε₁ is negative for one polarisation and positive for another, and that is the widest of several such stretches. But to count as hyperbolic it has to be larger in size than ε₂ in both, and no such range is 0.05 eV wide. Within that stretch it comes nearest at 3.40 eV, where ε is 1.8 + 23i across c and −1.6 + 21i along c."]}, "run_times": {"this_property": ["r²SCAN single point with independent-particle optics (12 atoms, 250 k-points, 177 bands, k·p interpolation between the k-points): 2.9 min on 4 vCPUs (Intel Xeon)."]}}